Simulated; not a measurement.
{"material": "amorphous SiO₂/largely crystalline HfO₂ with an oxide layer of 50% Al and 50% P", "family": "dipole layers between amorphous silica and largely crystalline hafnia", "design": {"dopant": "P", "codopant": "Al", "share": 50}, "added_cations_1e14_per_cm2": {"Al": 3.63, "P": 3.63}, "method": "Learned potentials made this structure. NEP89 quenched the two films, and PET-MAD relaxed them, and then, with every mass set to 25 u, melted the middle of the stack at 5000 K, held it at 3200 K for 4.5 ps, cooled it to 1400 K in 9 ps and then to 100 K, and relaxed it. r²SCAN at 500 eV (PAW, Γ point, dipole correction) then relaxed it for up to 12 steps, towards 0.12 eV/Å. Atoms tagged 0 stayed where the potentials put them, and those tagged 2 moved as one body. The undoped stacks' and crystalline oxides' values were calculated beforehand in the DFT code, with the same PAW files. A threshold shift is the vacuum step of a blank, which is the same stack with a layer of HfO₂, less this stack's. In trials with P alone, no chain of bonds joined the silica to the hafnia in 3 of 16 cells. The shift of such a cell is that of two separate faces with the oxide between them, and not of a bonded gate stack.", "check_against_measurements": "This method missed its check: for six elements, differences between mean shifts were 0.32 V off, where 0.25 was allowed and predicting no change gives 0.44. That supports a large change's direction, and not its size. The other quantities are unchecked. Measured with Al alone, in other stacks: +40 mV for each 10¹⁴/cm² (Suarez-Segovia et al., IEEE Electron Device Letters), and +0.12 V for 0.56 nm of its oxide (Zheng et al., IEEE Transactions on Electron Devices, 2022). No measured shift was compared for P.", "limits": "There is no silicon channel, gate metal or fixed charge, and the layer was put at the interface by hand. The potentials have no explicit long-range electrostatics. PET-MAD's energies favour large dipoles more than r²SCAN's do, so it probably exaggerates differences between layers. The slab's free faces can set its gap. The melt's height is fixed by an assumed volume for each oxide, which the added thickness mostly repeats.", "note": "This is one small glass. Its step scatters from glass to glass by 0.6 to 1.2 V, depending on the layer, so only the mean of many is a prediction. A state's shares are as the DFT code divides it among the atoms, and another division would give other shares.", "zero_of_the_shifts": "The blank only adds HfO₂ to HfO₂, which should shift nothing, yet its vacuum step lies 0.26 ± 0.05 V from that of the stack with no layer, for an unknown cause. So the zero of these shifts is unsure by about that much, and those from the blank were mostly more negative than the measured ones. This layer's mean shift is negative from the blank and positive from the stack with no layer, so the calculation doesn't show which way it moves a threshold.", "threshold_shift_of_all_cells_V": {"mean": -0.025, "standard_error": 0.11, "cells": 124, "mean_from_the_stack_with_no_layer": 0.246}, "r2SCAN": {"vacuum_step_hafnia_less_silica_eV": -0.568, "slab_gap_eV": 4.196, "highest_filled_state_shares": {"Si": 0.0, "O": 0.96, "Hf": 0.04, "P": 0.0, "Al": 0.0}, "lowest_empty_state_shares": {"Si": 0.0, "O": 0.37, "Hf": 0.62, "P": 0.0, "Al": 0.0}, "threshold_shift_V": -0.053, "largest_force_left_eV_per_angstrom": 0.194, "dopants": {"Al": {"effective_coordination_number": 4.51, "oxygen_bond_angstrom": 1.827, "share_of_its_oxygens_on_Si": 0.28, "share_of_its_oxygens_on_Hf": 0.5}, "P": {"effective_coordination_number": 3.94, "oxygen_bond_angstrom": 1.536, "share_of_its_oxygens_on_Si": 0.2, "share_of_its_oxygens_on_Hf": 0.4}}, "Si_O_Si_bridges": 43, "oxygens_on_one_Si": 10, "O_O_bonds": 0}, "structure_from_the_learned_potentials": {"cell_angstrom": [10.5, 10.5, 29.0], "elements": "Si O O Si Si O O O O Si O O O Si O Si O Si O O O O Si O Si Si Si Si O O Si O O O Si Si Si Si O O O O Si O O O Si O O O O O O O O Si O O O O O O O O O Si O Si O Si O Si O O O Hf O O Hf O Hf Hf Hf O O Hf Hf O Hf O O O Hf O Hf O O O O O Hf Hf O O Hf O Hf O O O O O O Hf Hf O O Hf O O O O O Hf O Hf O O O Hf O Hf O O O Hf Hf O O Hf O O O O O O O O O P Al P O Al Al O O O P O P O O Al O O O O", "tags": "011110101110101011011100011100110011010010000101001111111101111000100001212211212121211222211211112122212211112111122122121122222212211212112121111111111111111111111111", "positions_angstrom": [[6.169, 8.598, 8.418], [0.107, 0.023, 11.972], [9.854, 3.233, 9.567], [9.543, 10.08, 10.871], [6.681, 4.324, 11.997], [3.147, 6.063, 6.659], [2.585, 5.254, 11.003], [7.966, 6.501, 5.916], [5.442, 8.067, 9.772], [7.973, 7.998, 12.057], [8.635, 1.408, 13.602], [3.481, 0.656, 8.079], [5.251, 4.578, 11.229], [1.668, 5.991, 7.349], [6.394, 8.095, 12.277], [1.436, 3.488, 6.05], [0.763, 1.695, 13.829], [0.687, 0.049, 13.506], [7.749, 8.847, 8.61], [9.727, 3.501, 14.811], [5.036, 1.065, 10.118], [1.833, 7.9, 11.131], [9.06, 3.06, 6.396], [9.16, 4.525, 7.04], [2.323, 1.757, 8.267], [9.631, 4.203, 10.853], [3.941, 5.301, 11.887], [1.546, 6.382, 10.432], [2.502, 4.258, 5.037], [5.231, 5.897, 5.259], [8.838, 7.879, 9.32], [6.808, 5.199, 13.31], [0.892, 1.212, 8.788], [1.892, 6.64, 8.829], [5.108, 8.072, 11.358], [9.816, 2.502, 13.541], [6.396, 6.218, 6.403], [2.529, 9.319, 11.706], [6.425, 4.864, 7.34], [9.197, 1.808, 7.429], [8.566, 7.35, 13.383], [5.918, 7.503, 7.259], [6.14, 3.351, 6.763], [2.119, 2.193, 6.714], [5.834, 2.175, 7.833], [2.92, 2.498, 9.679], [3.899, 4.96, 5.686], [4.144, 9.276, 11.747], [10.445, 3.09, 5.455], [4.702, 3.563, 6.014], [2.061, 9.702, 13.219], [2.478, 0.247, 10.859], [0.084, 5.58, 10.665], [7.995, 4.414, 11.037], [4.277, 6.843, 11.92], [3.589, 1.434, 10.777], [4.038, 1.914, 12.351], [9.042, 0.784, 9.923], [7.493, 2.953, 5.881], [3.682, 4.79, 13.4], [8.242, 7.189, 10.663], [10.022, 8.876, 9.851], [10.025, 3.362, 12.187], [9.209, 6.753, 8.247], [0.376, 6.528, 6.429], [5.028, 0.92, 8.497], [8.325, 9.546, 11.766], [9.854, 1.72, 8.912], [5.696, 10.062, 7.997], [9.309, 6.097, 6.799], [1.32, 4.409, 7.41], [3.28, 4.872, 14.958], [7.439, 10.137, 22.145], [5.931, 7.484, 14.826], [2.186, 2.402, 23.911], [5.69, 3.773, 22.436], [7.797, 6.031, 15.962], [9.419, 7.407, 18.26], [3.941, 6.357, 23.538], [0.777, 8.047, 15.934], [2.189, 3.772, 22.438], [3.941, 7.862, 19.753], [9.189, 9.023, 22.438], [9.468, 8.847, 20.328], [5.692, 5.211, 23.962], [8.482, 1.234, 17.788], [0.546, 7.396, 19.607], [7.438, 7.611, 21.954], [0.441, 6.358, 23.538], [0.436, 7.61, 21.954], [9.189, 7.653, 23.911], [5.463, 3.666, 20.37], [0.59, 2.963, 16.12], [5.691, 10.462, 23.961], [0.189, 3.376, 19.503], [3.771, 9.207, 18.216], [5.796, 8.557, 20.185], [4.512, 6.258, 18.542], [2.186, 7.652, 23.913], [4.52, 0.948, 17.376], [2.188, 9.022, 22.44], [7.441, 6.358, 23.537], [3.934, 7.61, 21.955], [6.249, 7.844, 17.215], [0.44, 1.109, 23.536], [0.439, 10.136, 22.148], [0.68, 10.483, 19.828], [7.483, 6.036, 19.01], [1.408, 3.58, 17.873], [6.495, 4.399, 17.466], [0.436, 2.36, 21.952], [2.323, 6.256, 15.089], [8.947, 3.824, 20.361], [8.974, 5.62, 17.445], [7.153, 4.013, 19.459], [9.189, 10.461, 23.962], [3.933, 2.36, 21.952], [5.575, 2.728, 16.757], [0.441, 4.887, 22.149], [2.19, 10.46, 23.962], [9.864, 1.434, 19.385], [5.687, 2.403, 23.907], [2.329, 3.702, 20.241], [2.752, 5.05, 18.609], [2.192, 5.21, 23.963], [3.94, 1.109, 23.536], [9.187, 2.403, 23.907], [3.94, 4.886, 22.148], [5.687, 7.652, 23.91], [9.19, 3.774, 22.436], [7.234, 1.639, 16.079], [7.44, 1.109, 23.534], [3.939, 10.136, 22.148], [10.375, 1.122, 16.727], [2.288, 1.094, 19.644], [5.689, 9.024, 22.437], [3.796, 2.334, 19.83], [7.435, 2.362, 21.951], [6.831, 2.202, 18.533], [7.737, 8.234, 19.32], [9.191, 5.212, 23.962], [0.629, 9.411, 18.215], [7.44, 4.889, 22.146], [2.44, 6.45, 20.022], [7.905, 9.941, 18.316], [6.406, 2.771, 12.535], [0.231, 5.434, 19.242], [4.73, 9.405, 15.908], [4.983, 2.632, 14.669], [5.303, 1.993, 13.298], [5.689, 5.985, 17.167], [1.28, 6.674, 16.159], [2.055, 8.893, 20.337], [0.673, 9.839, 16.408], [7.424, 0.649, 14.589], [1.972, 6.654, 17.549], [7.215, 9.55, 15.457], [4.517, 5.105, 16.018], [3.814, 10.133, 17.017], [5.923, 0.634, 13.601], [6.1, 8.59, 15.846], [2.342, 3.642, 15.395], [10.452, 9.969, 14.772], [7.39, 6.46, 14.318], [0.179, 5.596, 16.219], [2.465, 10.356, 16.369], [4.057, 3.4, 18.174], [9.304, 3.54, 17.769]]}, "structure_after_r2SCAN": {"cell_angstrom": [10.5, 10.5, 29.0], "elements": "Si O O Si Si O O O O Si O O O Si O Si O Si O O O O Si O Si Si Si Si O O Si O O O Si Si Si Si O O O O Si O O O Si O O O O O O O O Si O O O O O O O O O Si O Si O Si O Si O O O Hf O O Hf O Hf Hf Hf O O Hf Hf O Hf O O O Hf O Hf O O O O O Hf Hf O O Hf O Hf O O O O O O Hf Hf O O Hf O O O O O Hf O Hf O O O Hf O Hf O O O Hf Hf O O Hf O O O O O O O O O P Al P O Al Al O O O P O P O O Al O O O O", "tags": "011110101110101011011100011100110011010010000101001111111101111000100001212211212121211222211211112122212211112111122122121122222212211212112121111111111111111111111111", "positions_angstrom": [[6.169, 8.598, 8.418], [0.234, 0.115, 11.772], [9.926, 3.245, 9.479], [9.586, 10.082, 10.814], [6.679, 4.211, 11.726], [3.147, 6.063, 6.659], [2.615, 5.228, 10.944], [7.966, 6.501, 5.916], [5.436, 8.088, 9.76], [8.052, 7.926, 12.047], [8.695, 1.371, 13.226], [3.481, 0.656, 8.079], [5.281, 4.473, 10.904], [1.668, 5.991, 7.349], [6.486, 8.177, 12.211], [1.436, 3.488, 6.05], [0.769, 1.681, 13.696], [0.669, 0.046, 13.343], [7.749, 8.847, 8.61], [9.691, 3.406, 14.654], [5.065, 1.047, 10.106], [1.851, 7.853, 11.141], [9.06, 3.06, 6.396], [9.16, 4.525, 7.04], [2.323, 1.757, 8.267], [9.67, 4.229, 10.735], [4.047, 5.203, 11.69], [1.572, 6.365, 10.418], [2.502, 4.258, 5.037], [5.231, 5.897, 5.259], [8.852, 7.889, 9.293], [6.767, 5.077, 13.039], [0.892, 1.212, 8.788], [1.892, 6.64, 8.829], [5.17, 8.045, 11.352], [9.819, 2.495, 13.336], [6.396, 6.218, 6.403], [2.569, 9.257, 11.688], [6.425, 4.864, 7.34], [9.197, 1.808, 7.429], [8.58, 7.132, 13.314], [5.918, 7.503, 7.259], [6.14, 3.351, 6.763], [2.119, 2.193, 6.714], [5.834, 2.175, 7.833], [2.92, 2.47, 9.69], [3.899, 4.96, 5.686], [4.163, 9.164, 11.847], [10.445, 3.09, 5.455], [4.702, 3.563, 6.014], [2.053, 9.713, 13.158], [2.574, 0.119, 10.753], [0.1, 5.607, 10.602], [8.027, 4.355, 10.834], [4.45, 6.72, 11.81], [3.6, 1.369, 10.742], [4.048, 1.796, 12.305], [9.007, 0.783, 9.904], [7.493, 2.953, 5.881], [3.946, 4.581, 13.173], [8.284, 7.175, 10.625], [10.041, 8.889, 9.782], [10.108, 3.423, 12.062], [9.209, 6.753, 8.247], [0.376, 6.528, 6.429], [5.028, 0.92, 8.497], [8.541, 9.461, 11.871], [9.854, 1.72, 8.912], [5.696, 10.062, 7.997], [9.309, 6.097, 6.799], [1.32, 4.409, 7.41], [3.382, 4.764, 14.671], [7.574, 9.751, 21.7], [5.898, 7.301, 14.598], [2.32, 2.016, 23.465], [5.825, 3.387, 21.99], [7.61, 5.749, 15.771], [9.477, 7.272, 17.69], [4.076, 5.971, 23.093], [1.153, 8.054, 15.431], [2.324, 3.386, 21.992], [4.073, 7.534, 19.374], [9.324, 8.637, 21.993], [9.608, 8.524, 19.884], [5.827, 4.826, 23.516], [8.752, 1.049, 17.425], [0.677, 7.171, 19.048], [7.573, 7.225, 21.508], [0.576, 5.972, 23.093], [0.571, 7.224, 21.508], [9.324, 7.267, 23.466], [5.583, 3.328, 19.918], [0.711, 2.798, 15.784], [5.826, 10.076, 23.516], [0.376, 3.272, 19.111], [3.804, 8.751, 17.743], [5.926, 8.308, 19.761], [4.828, 6.014, 18.245], [2.321, 7.266, 23.468], [4.71, 0.57, 17.386], [2.323, 8.636, 21.994], [7.576, 5.972, 23.092], [4.069, 7.224, 21.509], [6.453, 7.804, 16.928], [0.574, 0.723, 23.09], [0.574, 9.75, 21.702], [0.809, 10.226, 19.487], [7.533, 5.771, 18.435], [1.519, 3.571, 17.455], [6.506, 3.993, 17.119], [0.57, 1.974, 21.506], [2.392, 6.114, 14.548], [9.075, 3.495, 19.938], [9.184, 5.419, 17.019], [7.287, 3.744, 19.074], [9.324, 10.075, 23.516], [4.068, 1.974, 21.507], [5.8, 2.27, 16.522], [0.576, 4.501, 21.703], [2.325, 10.075, 23.517], [10.146, 1.266, 18.981], [5.822, 2.017, 23.462], [2.467, 3.382, 19.775], [3.142, 4.821, 17.904], [2.327, 4.824, 23.518], [4.075, 0.723, 23.091], [9.321, 2.017, 23.462], [4.074, 4.5, 21.703], [5.822, 7.267, 23.464], [9.324, 3.388, 21.99], [7.479, 1.309, 15.737], [7.575, 0.724, 23.089], [4.074, 9.75, 21.703], [10.659, 0.967, 16.424], [2.474, 0.695, 19.297], [5.824, 8.638, 21.992], [3.906, 2.008, 19.388], [7.57, 1.976, 21.506], [7.104, 1.9, 18.221], [7.862, 8.057, 18.808], [9.325, 4.826, 23.516], [0.745, 9.173, 17.83], [7.575, 4.503, 21.7], [2.541, 6.103, 19.375], [8.142, 9.781, 17.939], [6.411, 2.668, 12.268], [0.016, 5.298, 18.8], [4.913, 9.368, 15.601], [5.153, 2.426, 14.511], [5.406, 1.845, 13.108], [6.109, 5.752, 16.944], [1.397, 6.61, 15.628], [2.175, 8.548, 19.912], [0.84, 9.716, 16.092], [7.625, 0.395, 14.204], [2.008, 6.388, 17.034], [7.354, 9.295, 15.009], [4.394, 5.097, 15.915], [3.937, 9.885, 16.769], [6.062, 0.491, 13.3], [6.212, 8.449, 15.538], [2.42, 3.538, 15.034], [10.345, 9.902, 14.532], [7.322, 6.252, 14.129], [0.152, 5.708, 15.599], [2.644, 10.298, 16.109], [4.167, 3.01, 17.684], [9.493, 3.33, 17.343]]}, "run_times": ["melt and quench of 2 cells with the learned potential PET-MAD, 64 runs (168 atoms): 2,604 to 7,128 s each on 4 vCPUs (AMD EPYC, Intel Xeon).", "r²SCAN relaxation, 127 runs (168 atoms): 114 to 1,436 s each on 16 vCPUs (AMD EPYC, Intel Xeon).", "HSE06 single point, 4 runs (168 atoms): 409 to 771 s each on 16 vCPUs (AMD EPYC, Intel Xeon)."]}